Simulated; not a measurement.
{"formula": "PbHBrF2", "space_group": "P2_1/m", "property": "refractive index and optical absorption", "method": {"name": "r²SCAN by independent particles, moved to HSE06's gap, without excitons, local fields, phonons or spin–orbit coupling", "program": "dft", "known_error": "In our tests on 54 crystals with direct gaps over 1.2 eV, it missed the refractive index measured below the gap by 3% on average, while Abbe numbers were about a quarter too high, and absorption near the edge was often only half the measured."}, "notes": ["If p, d or f levels of Pb form a band edge, spin–orbit coupling mixes them, which can brighten a weak or forbidden transition, though not one that parity forbids, and can shrink the spread between polarisations.", "The onsets share the error of HSE06's gap. In our tests on ten halides of Tl or Pb, HSE06 without spin–orbit coupling missed the measured gap by 0.3 eV on average, either way.", "In our tests on five halides of Tl or Pb, HSE06's gap with the coupling was 0.4 to 1.0 eV narrower than the measured one.", "Coordinates of k are in the reciprocal axes of the conventional cell.", "The remaining notes are on the crystal's structure and ground state.", "Without spin–orbit coupling, the gap in r²SCAN of a halide of Tl or Pb is typically about 10% too narrow.", "With spin–orbit coupling a gap in r²SCAN is usually too narrow, so it needn't be nearer the real one than the gap without."], "caution": "Some of these results are doubtful; see the notes after them.", "values": {"refractive_index_at_long_wavelengths": 2.01, "electronic_permittivity": 4.04, "refractive_index_at_589_nm": 2.07, "refractive_index_at_589_nm_by_polarisation": {"along b": 1.97, "nearly perpendicular to the ab plane": 2.05, "at 6° from a": 2.19}, "birefringence_at_long_wavelengths": 0.191, "birefringence_at_589_nm": 0.224, "abbe_number": 22, "onset_of_direct_absorption_at_1_per_μm_eV": 4.7, "onset_above_band_gap_eV": 0.43, "onset_of_direct_absorption_at_10_per_μm_eV": 4.78, "direct_absorption_at_589_nm_per_μm": 0, "efficiency_of_an_ideal_solar_cell_0.5_μm_thick_by_direct_absorption_percent": 0.0}, "structure": {"cell": {"a": 5.435, "b": 4.278, "c": 7.426, "beta": 103.85}, "sites": [["Pb", "2e", 0.1455, 0.25, 0.2394], ["H", "2e", 0.3832, 0.25, 0.8816], ["Br", "2e", 0.7262, 0.25, 0.4374], ["F", "2e", 0.1125, 0.25, 0.8886], ["F", "2e", 0.5659, 0.25, 0.8885]], "relaxed_in": "r²SCAN", "starting_structure": "a calculated one from the Alexandria database"}, "ground_state": {"method": "r²SCAN", "program": "dft", "energy_above_hull_meV_per_atom": 19, "magnetic_order": "none"}, "notes_on_the_results": {"notes": ["Every transition is moved up by 0.62 eV, which makes the least direct gap 4.47 eV, as in HSE06. The band gap in HSE06 is 4.28 eV, and without phonons nothing is absorbed between the two.", "The transition across r²SCAN's least direct gap, at the zone-boundary point k = (0, 0, 0.5), is forbidden or nearly so: its Kane energy 2|p|²/m is under 0.01 eV. The first transition at that point whose mean Kane energy is 1 eV or more lies 1.11 eV higher.", "Some polarisation reaches 1 per μm at 4.65 eV, and at 4.74 eV all of them do, a spread of 0.09 eV. The first polarisation lies nearly perpendicular to the ab plane and the last along b, 90° apart.", "Up to 11 eV, the mean ε₂, smoothed by 0.1 eV, has peaks of 4.1 at 5.1 eV and 8.3 at 6.8 eV.", "Spin–orbit coupling, which is left out, narrows the least direct gap by 0.60 eV, and may move the onsets by as much."]}, "run_times": {"this_property": ["HSE06 single point with band energies (10 atoms, 36 k-points, bands at 6 k-points): 12 s on 16 vCPUs (Intel Xeon).", "r²SCAN single point with independent-particle optics (10 atoms, 96 k-points, 48-point k-mesh for the optics, 71 bands, k·p interpolation between the k-points): 40 s on 4 vCPUs (Intel Xeon).", "r²SCAN single point with independent-particle optics (10 atoms, 96 k-points, 1 k-point for the optics, 20 empty bands): 12 s on 4 vCPUs (Intel Xeon).", "Together these used 6.7 vCPU-minutes."]}}